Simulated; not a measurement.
{"material": "amorphous SiO₂/largely crystalline HfO₂ with an oxide layer of 75% Na and 25% Sn", "family": "dipole layers between amorphous silica and largely crystalline hafnia", "design": {"dopant": "Sn", "codopant": "Na", "share": 75}, "added_cations_1e14_per_cm2": {"Na": 5.44, "Sn": 1.81}, "method": "Learned potentials made this structure. NEP89 quenched the two films, and PET-MAD relaxed them, and then, with every mass set to 25 u, melted the middle of the stack at 5000 K, held it at 3200 K for 4.5 ps, cooled it to 1400 K in 9 ps and then to 100 K, and relaxed it. r²SCAN at 500 eV (PAW, Γ point, dipole correction) then relaxed it for up to 12 steps, towards 0.12 eV/Å. Atoms tagged 0 stayed where the potentials put them, and those tagged 2 moved as one body. The undoped stacks' and crystalline oxides' values were calculated beforehand in the DFT code, with the same PAW files. A threshold shift is the vacuum step of a blank, which is the same stack with a layer of HfO₂, less this stack's.", "check_against_measurements": "This method missed its check: for six elements, differences between mean shifts were 0.32 V off, where 0.25 was allowed and predicting no change gives 0.44. That supports a large change's direction, and not its size. The other quantities are unchecked. No measured shift was compared for Na. No measured shift was compared for Sn.", "limits": "There is no silicon channel, gate metal or fixed charge, and the layer was put at the interface by hand. The potentials have no explicit long-range electrostatics. PET-MAD's energies favour large dipoles more than r²SCAN's do, so it probably exaggerates differences between layers. The slab's free faces can set its gap. The melt's height is fixed by an assumed volume for each oxide, which the added thickness mostly repeats.", "note": "This is one small glass. Its step scatters from glass to glass by 0.6 to 1.2 V, depending on the layer, so only the mean of many is a prediction. A state's shares are as the DFT code divides it among the atoms, and another division would give other shares.", "zero_of_the_shifts": "The blank only adds HfO₂ to HfO₂, which should shift nothing, yet its vacuum step lies 0.26 ± 0.05 V from that of the stack with no layer, for an unknown cause. So the zero of these shifts is unsure by about that much, and those from the blank were mostly more negative than the measured ones.", "threshold_shift_of_all_cells_V": {"mean": -1.238, "standard_error": 0.077, "cells": 121, "mean_from_the_stack_with_no_layer": -0.966}, "r2SCAN": {"vacuum_step_hafnia_less_silica_eV": -0.742, "slab_gap_eV": 3.383, "highest_filled_state_shares": {"O": 0.95, "Si": 0.0, "Hf": 0.05, "Na": 0.0, "Sn": 0.0}, "lowest_empty_state_shares": {"O": 0.55, "Si": 0.03, "Hf": 0.09, "Na": 0.05, "Sn": 0.28}, "threshold_shift_V": -1.164, "largest_force_left_eV_per_angstrom": 0.042, "dopants": {"Na": {"effective_coordination_number": 3.68, "oxygen_bond_angstrom": 2.359, "share_of_its_oxygens_on_Si": 0.8, "share_of_its_oxygens_on_Hf": 0.4}, "Sn": {"effective_coordination_number": 4.84, "oxygen_bond_angstrom": 2.009, "share_of_its_oxygens_on_Si": 0.4, "share_of_its_oxygens_on_Hf": 0.6}}, "Si_O_Si_bridges": 42, "oxygens_on_one_Si": 12, "O_O_bonds": 0}, "structure_from_the_learned_potentials": {"cell_angstrom": [10.5, 10.5, 29.0], "elements": "O O O O O Si O Si O O O O Si O Si O Si O Si O O O O Si O Si Si Si O Si O O O Si O Si Si O Si Si O O Si O O Si O Si O O O O O O O Si Si O O O O Si O O O O O O Si O O Si O Hf O O O O Hf Hf O O Hf O O Hf O O Hf O Hf O O O O O Hf O Hf O O O O O O O Hf O O O Hf Hf Hf O O Hf O Hf Hf O O O Hf Hf Hf O O O O O O Hf Hf Hf O O Hf O O O O O O Hf O Na Na O O O Sn Na Na Na Na O O O Sn", "tags": "000101110101011001100000000101101110000000101101110011000101111110111101122221211211221121212222121122221221211221121212221111222112111211111212111111111111111", "positions_angstrom": [[1.98, 3.914, 8.18], [7.871, 2.614, 8.298], [5.545, 5.747, 6.802], [5.154, 8.095, 10.701], [4.013, 0.08, 6.222], [2.62, 2.323, 11.461], [3.909, 5.842, 11.414], [3.008, 5.117, 12.582], [9.98, 6.447, 5.42], [5.876, 1.585, 9.639], [4.756, 4.007, 8.57], [6.443, 0.718, 12.153], [0.583, 4.335, 8.91], [7.07, 9.75, 10.009], [5.276, 6.742, 11.586], [0.914, 9.46, 9.16], [7.845, 2.907, 6.683], [2.252, 3.706, 12.254], [1.972, 0.11, 9.811], [8.814, 4.104, 6.162], [8.344, 1.584, 5.848], [6.611, 7.559, 8.479], [1.002, 4.284, 5.766], [5.262, 9.753, 6.838], [1.362, 9.98, 6.646], [8.335, 0.04, 6.37], [10.143, 5.045, 6.261], [0.645, 0.444, 14.779], [5.351, 8.254, 6.214], [7.196, 4.586, 11.392], [1.018, 7.333, 15.274], [2.798, 0.661, 8.474], [1.914, 6.216, 13.029], [6.918, 0.759, 10.661], [3.369, 1.362, 12.532], [9.176, 7.733, 6.059], [5.084, 4.227, 7.0], [10.095, 8.07, 7.355], [2.203, 3.553, 6.592], [0.196, 9.522, 7.711], [6.27, 3.27, 6.432], [4.989, 9.603, 8.425], [2.829, 10.284, 12.689], [9.394, 0.018, 7.625], [8.411, 1.477, 10.517], [5.093, 2.989, 9.808], [2.123, 1.965, 6.287], [5.06, 6.023, 14.534], [1.363, 0.003, 13.378], [5.881, 3.671, 11.082], [6.756, 10.362, 6.709], [8.835, 9.25, 5.441], [5.479, 6.97, 13.213], [3.768, 9.377, 13.538], [10.26, 2.956, 9.082], [2.582, 0.539, 6.874], [6.294, 7.138, 6.932], [2.632, 9.771, 11.065], [7.734, 7.048, 6.251], [6.239, 5.116, 15.113], [6.653, 6.078, 11.056], [0.919, 6.014, 14.345], [9.979, 5.696, 13.716], [4.042, 4.871, 13.837], [1.473, 1.457, 10.657], [10.331, 5.324, 7.863], [3.615, 2.746, 10.315], [0.824, 5.111, 10.264], [8.766, 2.748, 9.6], [8.402, 4.124, 10.417], [3.7, 4.014, 6.184], [5.966, 8.74, 9.415], [6.947, 10.304, 17.914], [1.755, 7.3, 22.052], [5.252, 0.617, 23.58], [0.004, 0.93, 21.753], [5.251, 3.424, 23.518], [8.778, 4.048, 15.897], [8.756, 2.05, 22.047], [5.341, 0.993, 18.427], [8.702, 10.106, 19.828], [1.752, 0.617, 23.575], [3.518, 3.694, 19.384], [8.46, 7.222, 15.468], [5.256, 8.677, 23.526], [5.256, 7.301, 22.056], [3.615, 2.354, 17.797], [1.595, 10.037, 19.294], [3.506, 9.966, 23.151], [10.471, 2.074, 17.735], [0.006, 9.968, 23.149], [5.559, 4.836, 19.025], [3.504, 0.932, 21.76], [8.755, 5.865, 23.577], [5.25, 5.864, 23.579], [7.009, 8.709, 21.575], [8.655, 0.876, 18.329], [0.004, 6.184, 21.758], [6.991, 8.755, 19.405], [9.785, 9.768, 17.622], [1.753, 5.864, 23.573], [3.504, 6.184, 21.757], [1.751, 3.424, 23.512], [7.004, 6.185, 21.764], [1.744, 4.849, 19.854], [3.498, 3.454, 21.562], [0.002, 4.713, 23.142], [5.108, 7.525, 19.852], [0.004, 8.704, 21.571], [7.046, 2.297, 18.036], [0.028, 3.623, 19.413], [3.5, 4.714, 23.144], [5.253, 2.05, 22.05], [8.843, 4.7, 19.29], [0.164, 7.432, 17.84], [7.006, 9.967, 23.156], [9.917, 9.904, 14.941], [1.753, 2.049, 22.044], [5.051, 6.532, 17.925], [1.758, 8.675, 23.521], [8.753, 3.426, 23.516], [10.499, 3.455, 21.559], [1.989, 0.986, 17.982], [8.189, 5.425, 14.696], [10.312, 8.748, 19.433], [8.877, 2.232, 19.907], [7.002, 3.458, 21.565], [7.005, 0.935, 21.766], [8.756, 8.676, 23.529], [3.29, 7.646, 17.962], [3.716, 10.339, 17.875], [7.003, 4.715, 23.148], [7.176, 3.724, 19.469], [3.46, 8.975, 19.475], [8.703, 7.599, 19.943], [8.759, 0.618, 23.577], [1.736, 6.223, 18.363], [1.845, 2.292, 19.728], [4.474, 6.797, 15.791], [3.379, 5.091, 17.867], [7.662, 4.442, 12.902], [3.513, 8.708, 21.57], [5.27, 10.066, 19.825], [8.756, 7.303, 22.057], [1.671, 0.385, 16.066], [3.443, 3.949, 15.951], [3.09, 8.67, 15.629], [5.183, 2.362, 19.934], [1.42, 4.637, 15.096], [0.619, 4.568, 17.651], [9.922, 8.32, 16.144], [1.457, 7.203, 10.582], [10.278, 4.249, 12.014], [5.757, 2.52, 13.169], [5.927, 9.378, 13.211], [1.691, 7.569, 19.953], [6.697, 7.555, 17.842], [0.16, 2.007, 14.684], [0.092, 3.426, 16.08]]}, "structure_after_r2SCAN": {"cell_angstrom": [10.5, 10.5, 29.0], "elements": "O O O O O Si O Si O O O O Si O Si O Si O Si O O O O Si O Si Si Si O Si O O O Si O Si Si O Si Si O O Si O O Si O Si O O O O O O O Si Si O O O O Si O O O O O O Si O O Si O Hf O O O O Hf Hf O O Hf O O Hf O O Hf O Hf O O O O O Hf O Hf O O O O O O O Hf O O O Hf Hf Hf O O Hf O Hf Hf O O O Hf Hf Hf O O O O O O Hf Hf Hf O O Hf O O O O O O Hf O Na Na O O O Sn Na Na Na Na O O O Sn", "tags": "000101110101011001100000000101101110000000101101110011000101111110111101122221211211221121212222121122221221211221121212221111222112111211111212111111111111111", "positions_angstrom": [[1.98, 3.914, 8.18], [7.871, 2.614, 8.298], [5.545, 5.747, 6.802], [5.095, 8.098, 10.653], [4.013, 0.08, 6.222], [2.547, 2.265, 11.424], [3.782, 5.84, 11.269], [2.848, 5.092, 12.397], [9.98, 6.447, 5.42], [5.867, 1.546, 9.593], [4.756, 4.007, 8.57], [6.401, 0.726, 12.146], [0.583, 4.335, 8.91], [7.067, 9.736, 10.02], [5.157, 6.717, 11.486], [0.914, 9.46, 9.16], [7.845, 2.907, 6.683], [2.113, 3.667, 12.113], [1.979, 0.09, 9.792], [8.814, 4.104, 6.162], [8.344, 1.584, 5.848], [6.611, 7.559, 8.479], [1.002, 4.284, 5.766], [5.262, 9.753, 6.838], [1.362, 9.98, 6.646], [8.335, 0.04, 6.37], [10.143, 5.045, 6.261], [0.396, 0.316, 14.469], [5.351, 8.254, 6.214], [7.098, 4.581, 11.279], [0.785, 7.31, 15.052], [2.798, 0.661, 8.474], [1.745, 6.174, 12.873], [6.895, 0.751, 10.659], [3.218, 1.344, 12.57], [9.176, 7.733, 6.059], [5.084, 4.227, 7.0], [10.095, 8.07, 7.355], [2.203, 3.553, 6.592], [0.196, 9.522, 7.711], [6.27, 3.27, 6.432], [4.989, 9.603, 8.425], [2.788, 10.231, 12.636], [9.394, 0.018, 7.625], [8.387, 1.488, 10.524], [5.048, 2.927, 9.772], [2.123, 1.965, 6.287], [4.841, 5.933, 14.388], [1.24, -0.203, 13.172], [5.815, 3.628, 11.027], [6.756, 10.362, 6.709], [8.835, 9.25, 5.441], [5.346, 6.894, 13.114], [3.741, 9.369, 13.515], [10.26, 2.956, 9.082], [2.582, 0.539, 6.874], [6.294, 7.138, 6.932], [2.7, 9.762, 11.001], [7.734, 7.048, 6.251], [6.014, 5.046, 15.012], [6.538, 6.057, 10.94], [0.707, 5.968, 14.155], [9.755, 5.682, 13.537], [3.871, 4.792, 13.644], [1.406, 1.401, 10.619], [10.331, 5.324, 7.863], [3.586, 2.628, 10.293], [0.804, 5.119, 10.258], [8.759, 2.745, 9.595], [8.358, 4.14, 10.366], [3.7, 4.014, 6.184], [5.958, 8.739, 9.411], [6.487, 10.111, 17.604], [1.273, 7.096, 21.751], [4.77, 0.412, 23.279], [-0.478, 0.726, 21.452], [4.77, 3.22, 23.217], [8.497, 3.872, 15.554], [8.274, 1.845, 21.746], [4.871, 0.786, 18.142], [8.242, 9.916, 19.494], [1.27, 0.413, 23.274], [3.043, 3.506, 19.095], [8.135, 7.252, 15.19], [4.774, 8.473, 23.225], [4.774, 7.097, 21.755], [3.129, 2.165, 17.513], [1.137, 9.846, 19.049], [3.024, 9.761, 22.85], [10.048, 1.919, 17.412], [-0.476, 9.763, 22.848], [5.091, 4.623, 18.76], [3.022, 0.727, 21.459], [8.273, 5.66, 23.276], [4.768, 5.659, 23.278], [6.527, 8.505, 21.274], [8.188, 0.7, 18.01], [-0.478, 5.979, 21.456], [6.54, 8.561, 19.105], [9.408, 9.667, 17.31], [1.271, 5.659, 23.272], [3.022, 5.98, 21.456], [1.269, 3.22, 23.211], [6.522, 5.98, 21.463], [1.274, 4.665, 19.562], [3.016, 3.249, 21.261], [-0.48, 4.509, 22.841], [4.648, 7.327, 19.568], [-0.478, 8.5, 21.27], [6.57, 2.109, 17.711], [-0.449, 3.457, 19.117], [3.019, 4.51, 22.842], [4.771, 1.845, 21.75], [8.356, 4.501, 18.977], [-0.253, 7.303, 17.522], [6.524, 9.763, 22.854], [9.6, 9.848, 14.567], [1.271, 1.844, 21.743], [4.611, 6.334, 17.688], [1.276, 8.471, 23.22], [8.271, 3.221, 23.215], [10.018, 3.251, 21.258], [1.51, 0.799, 17.74], [7.953, 5.401, 14.527], [9.856, 8.559, 19.14], [8.406, 2.035, 19.59], [6.521, 3.254, 21.264], [6.523, 0.73, 21.465], [8.274, 8.472, 23.228], [2.844, 7.459, 17.691], [3.243, 10.146, 17.612], [6.521, 4.51, 22.847], [6.703, 3.507, 19.172], [2.991, 8.782, 19.193], [8.25, 7.409, 19.636], [8.277, 0.414, 23.276], [1.292, 6.049, 18.062], [1.356, 2.105, 19.448], [4.126, 6.668, 15.59], [2.929, 4.901, 17.582], [7.489, 4.407, 12.801], [3.031, 8.503, 21.269], [4.815, 9.87, 19.533], [8.274, 7.099, 21.756], [1.289, 0.17, 15.826], [3.154, 3.735, 15.666], [2.842, 8.619, 15.493], [4.713, 2.158, 19.635], [1.158, 4.573, 14.899], [0.16, 4.42, 17.368], [9.645, 8.294, 15.82], [1.255, 7.259, 10.594], [10.211, 4.13, 11.956], [5.948, 2.591, 13.236], [5.943, 9.356, 13.284], [1.216, 7.373, 19.66], [6.261, 7.347, 17.567], [0.041, 1.919, 14.338], [-0.19, 3.276, 15.775]]}, "run_times": ["melt and quench of 2 cells with the learned potential PET-MAD, 64 runs (159 atoms): 3,221 to 5,228 s each on 4 vCPUs (AMD EPYC, Intel Xeon).", "r²SCAN relaxation, 124 runs (159 atoms): 97 to 925 s each on 16 vCPUs (AMD EPYC, Intel Xeon).", "HSE06 single point, 4 runs (159 atoms): 355 to 766 s each on 16 vCPUs (AMD EPYC, Intel Xeon)."]}